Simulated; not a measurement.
{"formula": "Pr2Ni12As7", "space_group": "P-6", "property": "orbital make-up of the electronic states", "method": {"name": "r²SCAN, with Löwdin's projections of the states", "program": "our DFT code", "known_error": "In our tests on 61 crystals, our DFT code and VASP agreed within 0.05 eV on a centre and 1 point on a share nine times in ten, but another choice of orbitals often changes a share by 10 to 60% of itself, and typically moves a centre by 0.1 eV, or by 0.3 for an early metal's d and 0.7 for a metal's p."}, "notes": ["Our DFT code projects the states on free atoms' orbitals, made orthogonal by Löwdin's method, and our own script averages over energy, so counts and shares are approximate.", "A shell's centre is the mean energy of the middle 80% of its filled states, over all its element's atoms, and its marks are the means around their 10% and 90% points. Its count includes its share of the bonds, so a formally empty shell has one too.", "Energies are from the Fermi level, and states are counted down to −12 eV, or −17 for Pr 5d, As 4s and As 4p. A shell may have gaps between its marks, so its centre is a mean and needn't be a level. Weight in a distant band can pull a mark far out, and the centre too.", "Densities of states are of both spins, and are converged to about 5%, except beside narrow peaks and in dips. Those at the Fermi level are averaged over about 0.1 eV, so beside a steep edge they take in its tail.", "The rest of the states lies in shells that aren't named, such as most elements' outer s, or in no orbital, as between the atoms. Most metals' empty p shells aren't projected on, so their neighbours' counts and shares take in part of that weight.", "The d shell of Pr is wide enough to take in part of the neighbours' states, so its weight in the filled states and at the Fermi level can be too high.", "The remaining notes are on the crystal's structure and ground state.", "Pr is calculated as trivalent, with its 4f electrons held in the core, so their moment and levels are left out. Its PAW file is pslibrary's, regenerated with an added f projector that was set by agreement with VASP."], "structure": {"cell": {"a": 9.342, "c": 3.889}, "sites": [["Pr", "1a", 0, 0, 0], ["Pr", "1d", "1/3", "2/3", 0.5], ["Ni", "3j", 0.1, 0.3913, 0], ["Ni", "3j", 0.3901, 0.2038, 0], ["Ni", "3k", 0.0399, 0.7558, 0.5], ["Ni", "3k", 0.5583, 0.1299, 0.5], ["As", "1e", "2/3", "1/3", 0], ["As", "3j", 0.0674, 0.6266, 0], ["As", "3k", 0.2679, 0.0341, 0.5]], "relaxed_in": "r²SCAN", "starting_structure": "a calculated one from the Materials Project"}, "values": {"filled_shells": {"Pr 5d": {"electrons_per_atom": 2.5, "centre_eV": -3.15, "lower_mark_eV": null, "upper_mark_eV": -0.4}, "Ni 3d": {"electrons_per_atom": 8.9, "centre_eV": -2.02, "lower_mark_eV": -3.9, "upper_mark_eV": -0.8}, "As 4s": {"electrons_per_atom": 1.6, "centre_eV": -12.42, "lower_mark_eV": -13.3, "upper_mark_eV": -8.5}, "As 4p": {"electrons_per_atom": 3.8, "centre_eV": -4.84, "lower_mark_eV": -6.8, "upper_mark_eV": -1.9}}, "states_at_the_fermi_level_per_eV_per_atom": 0.46, "mean_states_per_eV_per_atom_in_ranges_from_the_fermi_level": {"−1.5 to 0 eV": 1.15, "−0.3 to 0 eV": 0.77, "0 to 0.3 eV": 0.38, "0 to 1.5 eV": 0.42}, "shares_at_the_fermi_level_percent": {"Ni 3d": 66, "As 4p": 18, "Pr 5d": 9, "As 4s": 2, "the rest": 5}, "states_at_the_fermi_level_per_eV_per_atom_of_its_element": {"Pr 5d": 0.45, "Ni 3d": 0.53, "As 4s": 0.022, "As 4p": 0.26}}, "ground_state": {"method": "r²SCAN", "program": "our DFT code", "energy_above_hull_meV_per_atom": 14, "magnetic_order_without_4f_moments": "none"}, "notes_on_the_results": {"notes": ["Part of Pr 5d lies far down, among the s bands, which pull its lower mark down to −9.4 eV, so that isn't given as a value.", "Within 1.5 eV of the Fermi level the density of states, per eV and atom and averaged over about 0.1 eV, is highest (2.58) at the lower end of that range. Within 1.5 eV of the Fermi level it is lowest (0.28) at the upper end of that range."]}, "run_times": {"this_property": ["Our DFT code, r²SCAN single point with density of states (21 atoms, 225 k-points, 1,088-point k-mesh for the density of states): 85 s on 16 vCPUs (AMD EPYC)."]}}